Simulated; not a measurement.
{"formula": "K3TaPo3Se", "space_group": "R3m", "property": "Bader charges", "method": {"name": "r²SCAN+rVV10, with Bader's analysis of the density", "program": "our DFT code", "known_error": "In our tests on over 100 crystals, our DFT code's and VASP's mean charges of an element differed by 0.01 e in the median, and by about 0.3 e at most, in perchlorates, where our DFT code's match a calculation with all the electrons."}, "notes": ["A Bader charge is not an oxidation state: in a salt it's usually smaller, and in an alloy it also counts how the atoms share the space.", "Our own script averages the atoms' charges, and gives any maximum of the density on a bond between two like atoms of a non-metal or metalloid to those atoms.", "The values leave out spin–orbit coupling.", "The remaining notes are on the crystal's structure and ground state.", "One compound that might be among its lowest competing phases, Ta₂₁Po₁₃ (structure by analogy, space group P6mm, with 136 atoms in its primitive cell), went uncalculated, so the energy above the hull may be too low.", "Nearly all the compounds of Po from which the hull is built are copies of like elements' compounds, so a missing competing phase is likelier than usual.", "Without spin–orbit coupling, the gap in r²SCAN+rVV10 of a compound of Pb, Bi or Po can be far wider than the real one, as it is in PbTe and Bi₂Te₃.", "With spin–orbit coupling a gap in r²SCAN+rVV10 is usually too narrow, so it needn't be nearer the real one than the gap without."], "values": {"mean_charges_e": {"K": 0.8, "Ta": 1.45, "Po": -0.94, "Se": -1.01}, "mean_basin_volumes_Å3": {"K": 23.7, "Ta": 19.4, "Po": 57.3, "Se": 44.0}}, "structure": {"cell": {"a": 12.155, "c": 7.19}, "sites": [["K", "9b", 0.1526, 0.8474, 0], ["Ta", "3a", 0, 0, 0.6299], ["Po", "9b", 0.1228, 0.8772, 0.5095], ["Se", "3a", 0, 0, 0.959]], "relaxed_in": "r²SCAN+rVV10", "starting_structure": "a guess, made by putting other elements into another crystal's structure, with its cell estimated from like compounds, by learned potentials and a fit to DFT's volumes"}, "ground_state": {"method": "r²SCAN+rVV10", "program": "our DFT code", "energy_above_hull_meV_per_atom": 28, "magnetic_order": "none"}, "run_times": {"this_property": ["Our DFT code, r²SCAN+rVV10 single point with Bader charges (8 atoms, 135 k-points): 31 s on 4 vCPUs (AMD EPYC)."]}}